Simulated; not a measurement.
{"formula": "Ba2PtAuAs2", "space_group": "P-6m2", "property": "orbital make-up of the electronic states", "method": {"name": "r²SCAN+rVV10, with Löwdin's projections of the states", "program": "our DFT code", "known_error": "In our tests on 61 crystals, our DFT code and VASP agreed within 0.05 eV on a centre and 1 point on a share nine times in ten, but another choice of orbitals often changes a share by 10 to 60% of itself, and typically moves a centre by 0.1 eV, or by 0.3 for an early metal's d and 0.7 for a metal's p."}, "notes": ["Our DFT code projects the states on free atoms' orbitals, made orthogonal by Löwdin's method, and our own script averages over energy, so counts and shares are approximate.", "A shell's centre is the mean energy of the middle 80% of its filled states, over all its element's atoms, and its marks are the means around their 10% and 90% points. Its count includes its share of the bonds, so a formally empty shell has one too.", "Energies are from the Fermi level, and states are counted down to −12 eV, or −17 for Ba 5p, As 4s and As 4p. A shell may have gaps between its marks, so its centre is a mean and needn't be a level. Weight in a distant band can pull a mark far out, and the centre too.", "Densities of states are of both spins, and are converged to about 5%, except beside narrow peaks and in dips. Those at the Fermi level are averaged over about 0.1 eV, so beside a steep edge they take in its tail.", "The rest of the states lies in shells that aren't named, such as most elements' outer s, or in no orbital, as between the atoms. Most metals' empty p shells aren't projected on, so their neighbours' counts and shares take in part of that weight.", "The empty d shell of Ba is projected on for the shares, and not for the counts.", "The d shell of Ba is wide enough to take in part of the neighbours' states, so its weight at the Fermi level can be too high.", "These states are calculated without spin–orbit coupling, which would split Au 5d, Ba 5p and Pt 5d."], "values": {"filled_shells": {"Ba 5p": {"electrons_per_atom": 6.0, "centre_eV": -13.23, "lower_mark_eV": -13.6, "upper_mark_eV": -12.3}, "Pt 5d": {"electrons_per_atom": 9.2, "centre_eV": -2.7, "lower_mark_eV": -4.3, "upper_mark_eV": -1.0}, "Au 5d": {"electrons_per_atom": 9.7, "centre_eV": -4.68, "lower_mark_eV": -5.7, "upper_mark_eV": -3.2}, "As 4s": {"electrons_per_atom": 1.8, "centre_eV": -10.68, "lower_mark_eV": -12.1, "upper_mark_eV": -5.9}, "As 4p": {"electrons_per_atom": 4.3, "centre_eV": -2.62, "lower_mark_eV": -5.5, "upper_mark_eV": -0.4}}, "states_at_the_fermi_level_per_eV_per_atom": 0.26, "mean_states_per_eV_per_atom_in_ranges_from_the_fermi_level": {"−1.5 to 0 eV": 0.67, "−0.3 to 0 eV": 0.64, "0 to 0.3 eV": 0.18, "0 to 1.5 eV": 0.25}, "shares_at_the_fermi_level_percent": {"As 4p": 44, "Pt 5d": 24, "Ba 5d": 17, "Au 5d": 5, "As 4s": 2, "the rest": 8}, "states_at_the_fermi_level_per_eV_per_atom_of_its_element": {"Ba 5d": 0.13, "Pt 5d": 0.38, "Au 5d": 0.072, "As 4s": 0.018, "As 4p": 0.35}}, "structure": {"cell": {"a": 4.41, "c": 9.38}, "sites": [["Ba", "2g", 0, 0, 0.2422], ["Pt", "1c", "1/3", "2/3", 0], ["Au", "1f", "2/3", "1/3", 0.5], ["As", "1d", "1/3", "2/3", 0.5], ["As", "1e", "2/3", "1/3", 0]], "relaxed_in": "r²SCAN+rVV10", "starting_structure": "a calculated one from the Open Quantum Materials Database"}, "ground_state": {"method": "r²SCAN+rVV10", "program": "our DFT code", "energy_above_hull_meV_per_atom": 12, "magnetic_order": "none"}, "notes_on_the_results": {"notes": ["Within 1.5 eV of the Fermi level the density of states, per eV and atom and averaged over about 0.1 eV, is highest (0.90) at −1.15 eV. It stays above half of that from −1.88 to −0.03 eV, which reaches beyond those 1.5 eV. Within 1.5 eV of the Fermi level it is lowest (0.15) at +0.55 eV."]}, "run_times": {"this_property": ["Our DFT code, r²SCAN+rVV10 single point with density of states, 2 runs (6 atoms, 324 k-points, 2,023-point k-mesh for the density of states): 56 to 59 s each on 4 vCPUs (AMD EPYC).", "Of these, the runs added for the analysis of the shells (methods run: r²SCAN+rVV10) used 3.7 vCPU-minutes.", "Of these, the runs added for the analysis of the Fermi level (methods run: r²SCAN+rVV10) used 3.9 vCPU-minutes.", "A calculation may also rest on runs that weren't added for it."]}}